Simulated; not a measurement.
{"formula": "In", "space_group": "Fm-3m", "property": "surface energy and work function", "of": {"face": "(1 1 1)", "termination": "In, with In at 2.72 Å beneath it as cut"}, "method": {"name": "r²SCAN on a slab", "program": "dft", "known_error": "In our r²SCAN tests, work functions were 0.2 eV too low on average and up to 0.7 (37 faces of 16 crystals), and five elements' mean surface energies within 21% of measurement; compounds' are untested."}, "notes": ["The surface stress is rough: in our test on one face of a metal, it went from 0.8 to 1.9 N/m with the mesh and the thickness.", "The cut breaks 31.1 In–In (3.34 Å) bonds per nm², for the two new faces together.", "The slab is bare and stoichiometric. A learned potential (PET-OMat) chose its cut and starting positions, from which r²SCAN relaxed it. A reconstruction may have been missed, and no other thickness was tried."], "caution": "Some of these results are doubtful; see the notes after them.", "values": {"surface_energy_J_per_m2": 0.34, "work_function_eV": 3.91, "tensile_surface_stress_averaged_over_directions_N_per_m": 1.4, "outer_atoms_move_out_from_slab_middle_A": {"In": 0.09}}, "measured": ["The measured work function is 4.12 eV, on a polycrystal, for the crystal whose published structure has space group I4/mmm (quoted by Tran et al., arXiv:1902.07811, 2019).", "A measured value depends on the face, and on how clean and flat the surface was.", "Measured on In (I4/mmm): mean surface energy 0.674 J/m² (high temperature, near melting point).", "Measured on In (I4/mmm): mean surface energy 0.63 J/m² (generally measured just below melting point).", "Measured on In (I4/mmm): mean surface energy 0.63 J/m² (generally measured just below the melting point).", "Measured on In (tetragonal, I4/mmm): work function 4.12 eV.", "Measured on In (I4/mmm): work function 4.2 eV."], "structure": {"cell": {"a": 4.717}, "sites": [["In", "4a", 0, 0, 0]], "relaxed_in": "r²SCAN", "starting_structure": "a calculated one from the Alexandria database", "slab": {"atoms": 6, "thickness_A": 16.3, "surface_cell": {"a": 3.34, "b": 3.34, "gamma": 120.0}}}, "ground_state": {"method": "r²SCAN", "program": "dft", "energy_above_hull_meV_per_atom": 0, "magnetic_order": "none"}, "notes_on_the_results": {"notes": ["The atoms of so soft a crystal can stay where the learned potential left them, with forces under the limit, so the outer atoms' moves are unsure.", "The final run, on a finer mesh than the relaxation's, leaves forces of up to 0.08 eV/Å, so the moves are rough.", "The remaining notes are on the crystal's structure and ground state.", "The crystal's relaxation began in space group C2/m with 2 atoms in the primitive cell, and ended within 0.03 Å of the higher symmetry of space group Fm-3m."]}, "run_times": {"this_property": ["The learned potential PET-OMat, first guess at the structure, which DFT may not use (1 atom): 9 s on 4 vCPUs (AMD EPYC).", "The learned potential PET-OMat, screening and relaxations of candidate slabs, 3 runs (at most 112 atoms): from 13 s (1 face) to 39 s (7 faces) on 16 vCPUs (AMD EPYC), summing to 79 s.", "r²SCAN relaxation in a fixed cell, 2 runs (121 k-points, cell with vacuum): 12 s (6 atoms, 6 steps) and 14 s (7 atoms, 3 steps) on 4 vCPUs (AMD EPYC).", "r²SCAN relaxation in a fixed cell, 2 runs (cell with vacuum): 10 s (9 atoms, 88 k-points, 4 steps) and 36 s (18 atoms, 44 k-points, 8 steps) on 16 vCPUs (AMD EPYC).", "r²SCAN single point, 6 runs: from 11 s (6 atoms, 289 k-points, cell with vacuum) to 33 s (9 atoms, 204 k-points, cell with vacuum) on 4 vCPUs (AMD EPYC), summing to 2.1 min.", "r²SCAN single point, 2 runs: 12 s (2 atoms, 3,978 k-points) and 26 s (18 atoms, 102 k-points, cell with vacuum) on 16 vCPUs (AMD EPYC).", "Together these used 54 vCPU-minutes.", "These runs were for 4 cuts of its faces together."]}}